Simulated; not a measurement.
{"formula": "LiTlZnBr4", "space_group": "P2_1/m", "property": "electric field gradients and quadrupole couplings", "method": {"name": "r²SCAN+rVV10", "program": "dft", "known_error": "In our tests on 74 crystals, 83 quadrupole couplings of various elements lay typically 10% from the measured ones, and within 25% four times in five, though small ones can be far off."}, "notes": ["The gradients are for atoms at rest. Vzz is the tensor's principal value of largest size. A coupling is the size of eQVzz/h, for the isotope's tabulated quadrupole moment Q (Stone, IAEA, INDC(NDS)-0833, 2021). A site's number counts its element's sites in the structure's order.", "Spin–orbit coupling is left out, which can move the gradients at and beside Tl. In our tests it moved some heavy elements' by next to nothing, and Bi's in Bi₂Se₃ by over half.", "We haven't compared a gradient at Tl with measurement, so the known error doesn't cover it.", "The remaining notes are on the crystal's structure and ground state.", "Without spin–orbit coupling, the gap in r²SCAN+rVV10 of a halide of Tl or Pb is typically about 10% too narrow.", "With spin–orbit coupling a gap in r²SCAN+rVV10 is usually too narrow, so it needn't be nearer the real one than the gap without."], "values": {"sites": {"Li": {"Vzz_1e21_V_per_m2": -0.072, "asymmetry": 0.39, "isotope": "7Li", "quadrupole_coupling_size_MHz": 0.07, "highest_NQR_line_MHz": 0.036}, "Tl": {"Vzz_1e21_V_per_m2": -6.14, "asymmetry": 0.05}, "Zn": {"Vzz_1e21_V_per_m2": -2.62, "asymmetry": 0.64, "isotope": "67Zn", "quadrupole_coupling_size_MHz": 7.74, "highest_NQR_line_MHz": 2.17}, "Br1": {"Vzz_1e21_V_per_m2": 18.0, "asymmetry": 0.28, "Vzz_axis": "towards a neighbouring Zn", "isotope": "79Br", "quadrupole_coupling_size_MHz": 135, "highest_NQR_line_MHz": 68.1}, "Br2": {"Vzz_1e21_V_per_m2": 26.6, "asymmetry": 0.44, "Vzz_axis": "towards a neighbouring Zn", "isotope": "79Br", "quadrupole_coupling_size_MHz": 198, "highest_NQR_line_MHz": 102}, "Br3": {"Vzz_1e21_V_per_m2": 17.0, "asymmetry": 0.5, "Vzz_axis": "towards a neighbouring Zn", "isotope": "79Br", "quadrupole_coupling_size_MHz": 127, "highest_NQR_line_MHz": 65.9}}}, "structure": {"cell": {"a": 6.4, "b": 7.384, "c": 8.751, "beta": 105.23}, "sites": [["Li", "2e", 0.2048, 0.25, 0.3532], ["Tl", "2e", 0.2875, 0.25, 0.932], ["Zn", "2e", 0.6982, 0.25, 0.3271], ["Br", "2e", 0.8697, 0.25, 0.1075], ["Br", "2e", 0.9912, 0.25, 0.5592], ["Br", "4f", 0.446, 0.0007, 0.2781]], "relaxed_in": "r²SCAN+rVV10", "starting_structure": "a calculated one from the Alexandria database"}, "ground_state": {"method": "r²SCAN+rVV10", "program": "dft", "energy_above_hull_meV_per_atom": 34, "magnetic_order": "none"}, "notes_on_the_results": {"notes": ["By Löwdin's projections, Br1's p orbital along the axis of Vzz holds 1.78 electrons, and the two across it 1.89 each on average; Br2's p orbital along the axis of Vzz holds 1.73 electrons, and the two across it 1.94 each on average; Br3's p orbital along the axis of Vzz holds 1.79 electrons, and the two across it 1.88 each on average. These counts move charge from anions to cations, so they compare only between sites with like neighbours, and to about 0.03 electron. In our tests such counts followed large changes of a gradient, but not always those of about 10%."]}, "run_times": {"this_property": ["r²SCAN+rVV10 single point with electric field gradients (14 atoms, 120 k-points): 14 s on 16 vCPUs (Intel Xeon).", "r²SCAN+rVV10 single point (14 atoms, 120 k-points): 10 s on 16 vCPUs (Intel Xeon).", "Together these used 6.4 vCPU-minutes."]}}